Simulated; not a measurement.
{"formula": "Y3MgC", "space_group": "Pm-3m", "property": "magnetic moments under pressure", "method": {"name": "r²SCAN, from cells of slightly less and more volume with the shape and atoms relaxed, at 0 K", "program": "dft", "known_error": "In our tests of r²SCAN on three strongly magnetic metals, the net moment's fall with pressure was within 12% of the measured one in two of them, but three times too small in YFe₂, and in 29 crystals whose d ln m/d ln V was 1 or more, another meta-GGA found no magnetic order in half, and typically differed by a factor of two in the rest."}, "notes": ["The remaining notes are on the crystal's structure and ground state.", "r²SCAN can give a metal moments that are too large, or that the real one lacks, and can choose the wrong order."], "structure": {"cell": {"a": 4.99}, "sites": [["Y", "3c", 0, 0.5, 0.5], ["Mg", "1a", 0, 0, 0], ["C", "1b", 0.5, 0.5, 0.5]], "relaxed_in": "r²SCAN", "starting_structure": "a calculated one, made by putting other elements into a structure from the Materials Project or the Crystallography Open Database and relaxing it with the learned potential PET-OMat"}, "values": {"log_moment_slope_with_log_volume": -0.24, "hydrostatic_bulk_modulus_GPa": 70.1}, "ground_state": {"method": "r²SCAN", "program": "dft", "energy_above_hull_meV_per_atom": 0, "magnetic_order": "ferromagnetic"}, "notes_on_the_results": {"notes": ["With 2% less and more volume (steps of 0.02 in ln V), and the shape and atoms relaxed, in the same magnetic order, the pressure changes by +1.45 and −1.35 GPa, which is a bulk modulus of 70.1 GPa.", "The integral of the spin density's size, which is 0.25 μB per atom, changes by +0.45% when squeezed and by −0.52% when stretched, so d ln m/d ln V is −0.24. The net moment changes by +0.012 and −0.013 μB per formula unit."]}, "run_times": {"this_property": ["r²SCAN relaxation in a fixed cell, 3 runs (5 atoms, 686 k-points, spin-polarised, 1 step): 6 to 8 s each on 16 vCPUs (AMD EPYC), summing to 20 s."]}}